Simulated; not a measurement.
{"formula": "CaFe5O7", "space_group": "P2_1/m", "property": "effective masses", "method": {"name": "r²SCAN+U without spin–orbit coupling or phonons, as the bare bands' conductivity masses, averaged over each edge's carriers at 300 K", "program": "The DFT code and BoltzTraP2 26.3.1"}, "notes": ["A carrier's mass is the harmonic mean over directions.", "The distance to the next band is the least at one k-point, among the states within 0.1 eV of the edge.", "The moments are held in their order, which a real crystal may have lost at 300 K. Another order, even of nearly the same energy, can halve or double a heavy mass.", "Values are capped at 50 mₑ. A heavier mass is only rough, and the interpolation's noise can make it far too light.", "These masses can depend strongly on the U, and with the same U two codes differed by a quarter in one of our tests. Real carriers in such a crystal may hop as small polarons, which are left out.", "Coordinates of k are in the reciprocal axes of the conventional cell.", "The remaining notes are on the crystal's structure and ground state.", "In our tests on oxides, the gap in r²SCAN with a U missed measured ones by 0.5 eV on average, and was about as often too wide as too narrow.", "r²SCAN+U can choose the wrong magnetic order, or give one to a crystal that really has none."], "caution": "Some of these results are doubtful; see the notes after them.", "structure": {"cell": {"a": 5.326, "b": 18.02, "c": 6.077, "beta": 106.57}, "sites": [["Ca", "2e", 0.4109, 0.25, 0.1024], ["Ca", "2e", 0.4341, 0.25, 0.6085], ["Fe", "2a", 0, 0, 0], ["Fe", "2c", 0, 0, 0.5], ["Fe", "4f", 0.0841, 0.6548, 0.7697], ["Fe", "4f", 0.0787, 0.6561, 0.2706], ["Fe", "4f", 0.4456, 0.0767, 0.8614], ["Fe", "4f", 0.4501, 0.075, 0.362], ["O", "2e", 0.0776, 0.25, 0.2723], ["O", "2e", 0.0976, 0.25, 0.7685], ["O", "4f", 0.1452, 0.1037, 0.0509], ["O", "4f", 0.1497, 0.1035, 0.5229], ["O", "4f", 0.2612, 0.5241, 0.8149], ["O", "4f", 0.2594, 0.529, 0.3151], ["O", "4f", 0.3552, 0.6677, 0.6025], ["O", "4f", 0.3565, 0.6679, 0.0757]], "relaxed_in": "r²SCAN+U (U = 2.5 eV on Fe)", "starting_structure": "a calculated one from the Materials Project"}, "values": {"electron_mass_mₑ": 3.0, "electron_masses_by_direction_mₑ": {"along c": 0.99, "normal to the bc plane": "over 50", "along b": "over 50"}, "electron_density_of_states_mass_mₑ": 6.8, "effective_density_of_conduction_states_at_300_K_per_cm3": 4.5e+20, "conduction_bottom_at": "Γ", "distance_to_the_next_conduction_band_of_its_spin_eV": 0.2, "hole_mass_mₑ": 6.7, "hole_masses_by_direction_mₑ": {"along c": 2.3, "normal to the bc plane": "over 50", "along b": "over 50"}, "hole_density_of_states_mass_mₑ": 15, "effective_density_of_valence_states_at_300_K_per_cm3": 1.5e+21, "valence_top_at": "zone-boundary point k = (0, 0.5, 0)", "distance_to_the_next_valence_band_of_its_spin_eV": 0.0}, "ground_state": {"method": "r²SCAN+U", "program": "dft", "energy_above_hull_meV_per_atom": 18, "magnetic_order": "antiferromagnetic"}, "notes_on_the_results": {"notes": ["Electrons, whose edge lies at Γ: 0.99 mₑ along c, 2900 normal to the bc plane and over 100000 along b, with a harmonic mean of 2.96. Their density-of-states mass, with all bands and valleys, is 6.84 mₑ. At the edge's own wavevector, the next band of its spin lies 0.27 eV higher. Among the states within 0.1 eV of the edge, that vertical distance falls to about 0.20 eV.", "The valence band comes within 0.02 eV of its top at Γ too.", "Holes, whose edge lies at the zone-boundary point k = (0, 0.5, 0): 2.27 mₑ along c, over 120 normal to the bc plane and over 120 along b, with a harmonic mean of 6.67. Their band comes within 0.02 eV of that edge at Γ, where the gap counts as direct. Their density-of-states mass, with all bands and valleys, is 15.3 mₑ. At the edge's own wavevector, the next band of its spin lies 0.02 eV lower. Among the states within 0.1 eV of the edge, that vertical distance falls to zero.", "HSE06 puts the conduction bottom at zone-boundary point k = (0.5, 0.5, 0), so the electrons' masses may differ from these.", "HSE06 puts the valence top at zone-boundary point k = (0.5, 0.5, 0), so the holes' masses may differ from these.", "The remaining notes are on the crystal's structure and ground state.", "Another structure of this formula, one from the Materials Project in space group P2_1/m too but with its atoms arranged differently, lies 10 meV per atom below the crystal.", "The lowest calculated mixture of competing phases rests on the fitted energy of Fe, with which that metal's compounds are usually off by 0.1 eV for each of its atoms, and seldom by over 0.3. Alloys and other metal-rich compounds of Fe are left out in r²SCAN+U, and one of them might lower the mixture."], "on_the_method": {"known_error": "We have no test on magnets or on bands as narrow as its holes', whose masses depend strongly on the functional and the U, and whose real carriers often hop as small polarons."}}, "run_times": {"this_property": ["r²SCAN+U single point with band energies, 7 runs (52 atoms, 84 k-points, spin-polarised): from 2.7 min (bands at 50 k-points) to 11 min (bands at 274 k-points) on 16 vCPUs (Intel Xeon), summing to 47 min.", "BoltzTraP2, band interpolation and Boltzmann transport (52 atoms, 16 bands, 573 irreducible k-points): 9 s on 4 vCPUs (AMD EPYC).", "Together these used 13 vCPU-hours."]}}